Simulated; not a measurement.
{"formula": "BaHfSe3", "space_group": "C222_1", "property": "plasma frequency and Fermi velocity", "method": {"name": "r²SCAN+rVV10", "program": "The DFT code and BoltzTraP2 26.3.1", "known_error": "In our tests on 28 metals, its plasma frequencies missed the measured ones by 13% in the median and were mostly too high, most of all in the magnets Fe and FeSn, at 1.7 and 2.6 times the measured."}, "caution": "Some of these results are doubtful; see the notes after them.", "values": {"plasma_frequency_eV": null, "rms_fermi_velocity_1e5_m_per_s": null, "resistivity_times_mean_free_path_1e-16_ohm_m2": null}, "structure": {"cell": {"a": 7.151, "b": 12.384, "c": 6.319}, "sites": [["Ba", "4b", 0, 0.1671, 0.25], ["Hf", "4a", 0.5109, 0, 0], ["Se", "4b", 0, 0.6721, 0.25], ["Se", "8c", 0.2415, 0.0861, 0.7553]], "relaxed_in": "r²SCAN+rVV10", "starting_structure": "a calculated one from the Alexandria database"}, "ground_state": {"method": "r²SCAN+rVV10", "program": "dft", "energy_above_hull_meV_per_atom": 61, "magnetic_order": "none"}, "notes_on_the_results": {"notes": ["The sums over the Fermi surface are at 300 K, without spin–orbit coupling. The plasma frequency is Drude's, unscreened. All electrons are taken to have one mean free path λ, which isn't calculated. Correlations that make electrons heavier are left out. The figures below failed a check, so they are only a guide, and aren't given as values.", "The plasma frequency is 0.29 eV along b, 0.29 along a and 0.24 along c, with a root mean square of 0.27. The root-mean-square velocity is 2.52 × 10⁵ m/s. On their own k-mesh, these sums have 0.013 states per eV and atom at the Fermi level.", "The resistivity times λ is 1600 × 10⁻¹⁶ Ω m² along b, 1600 along a and 2700 along c, with a harmonic mean of 1900. A product of over 999 isn't given as a value, since it is only rough, and the k-mesh's noise can make it far too low.", "With under 0.02 states per eV and atom at the Fermi level the sums are unsure, since the k-meshes may miss or misjudge such small pockets of carriers. The valence and conduction bands overlap by next to nothing, if at all, so the number of carriers depends strongly on the temperature.", "A check of the slopes at some points suggests that the interpolation makes the plasma frequency about 5% too low.", "The remaining notes are on the crystal's structure and ground state.", "The crystal lies 61 meV per atom above another structure of this formula, one from our own calculations in space group Pnma.", "The ground state's bands, in r²SCAN+rVV10, touch or overlap only slightly, and that functional can close a real gap."]}, "run_times": {"this_property": ["r²SCAN+rVV10 single point with band energies, 23 runs (10 atoms, 180 k-points): from 17 s (bands at 58 k-points) to 4.3 min (bands at 1,892 k-points) on 16 vCPUs, summing to 27 min.", "BoltzTraP2, band interpolation and Boltzmann transport, 5 runs (10 atoms, 5 bands): from 2 s (58 irreducible k-points) to 33 s (2,304 irreducible k-points) on 4 vCPUs (AMD EPYC), summing to 46 s.", "BoltzTraP2, band interpolation and Boltzmann transport, 2 runs (10 atoms, 5 bands): 2.0 min (6,325 irreducible k-points) and 12 min (13,244 irreducible k-points) on 32 vCPUs (Intel Xeon).", "Together these used 15 vCPU-hours."]}}